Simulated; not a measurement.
{"step": "SiF2I* → SiFI* + F*", "face": "ZrSi₂(021)", "about": "Part of a network of reactions for the thermal atomic layer deposition of ZrSi2 on itself. The slab was cut from the crystal at rev-vdW-DF2's lattice (a = 3.698, b = 14.789, c = 3.674 Å), and is 8.9 Å thick, with its lowest 56% of atoms held and Si outermost. In rev-vdW-DF2 it had the lowest surface energy, by only 2.8%, of 36 endings of 9 low-index faces that aren't polar, each in its smallest cell, at chemical potentials midway between those of the film's equilibria with its two neighbouring solids. In rev-vdW-DF2's tests of this slab with Cl, CO and an adatom, a finer k-mesh than the energies' moved an energy of adsorption by up to 0.02 eV (1.3%), a wider cell (where the site was the same) by 0.03 eV (2.3%), and more held layers by 0.10 eV (7.1%), where the percentages are of those energies' mean size. By rev-vdW-DF2's static energies this ending would take up more Si even at the film's Si-poor limit, so a lone fragment here binds to a face that would probably be partly covered.", "method": "Plane-wave PAW DFT in our DFT code. rev-vdW-DF2 made the structures and vibrations, from starts that learned potentials proposed, and r²SCAN+rVV10, optB88-vdW and RPBE are single points on those structures. optB88-vdW is close kin to rev-vdW-DF2, so their agreement shows little, and RPBE has no dispersion, so it binds large fragments too weakly. A star marks what is adsorbed. Each fragment is alone in its cell on a clean face, where a film that grows is crowded and rough. Energies are electronic, with no zero-point energy unless they say so. The slab is Zr18Si36, with its lowest 30 atoms held, in a cell of 0.92 nm² by 25 Å, with a dipole correction. Its k-mesh is 2×2 shifted for structures and 3×3 for energies, which are extrapolated from a Gaussian smearing of 0.2 eV. Each energy had a search for lower electronic states. rev-vdW-DF2's also tested for a magnet, and the other methods have spin only where it found one. Wavenumbers are with the slab held still, so by the reduced mass the stretch of a bond to one of its atoms is too low, by up to about half where that atom is much the lighter. Reactants and products are each at their lowest found, and apart, from runs that aren't among those timed here. Atoms count as bonded within 1.22 times the sum of their covalent radii plus 0.1 Å, and hollows of different stacking aren't told apart.", "search": "The learned potential PET-MAD began 18 scans and 40 guesses with the bonds half made, and refined the lowest, which it also tried at 24 other places. Another learned potential climbed from 32 copies of the lowest tops. DFT tried 3 of the lowest paths, and a lower one may exist. Moves between sites and conformers are taken to be faster than the step. One calculator jumped between all these structures, which is the likely cause of any warning on its trajectory's energy.", "known_errors": ["Against 15 barriers of small molecules on Ru, Rh, Ir and NiAl, derived from measurements (three are those of functionals that match molecular beams, one of them RPBE), the mean absolute error was 0.41 eV (46% of the mean size) in rev-vdW-DF2, 0.50 (55%) in r²SCAN+rVV10, 0.35 (39%) in optB88-vdW and 0.16 (18%) in RPBE. On average rev-vdW-DF2 put the 7 from the gas 0.56 eV (77%) too low, the 5 splittings on the surface 0.29 eV (31%) too low and the 3 recombinations 0.28 eV (22%) too high. In rev-vdW-DF2, 29 differences between them of over 0.2 eV (0.87 on average) were 58% off, and 86% had the right sign. So rev-vdW-DF2 missed our pass mark (0.2 eV and 25%, with differences under 50% off and 85% right in sign). RPBE met it. Trends between faces are barely tested. No measured case had a halogen, a precursor or a large ligand, or was on Mo or a silicide.", "A random 162 steps were searched again on PET-MAD alone, about three times as hard and from another seed. In rev-vdW-DF2 its top was over 0.1 eV lower (about 14% of a typical barrier) in 24, and that much higher in 11. Only 10 of the lower ones were converged saddles that lead to the products, and those were at most 0.5 eV lower.", "As a test of the program alone, VASP made r²SCAN+rVV10 single points on the same structures for 1099 steps of smaller fragments without spin. Its barriers differed from our DFT code's by a mean 0.004 eV (0.6% of their mean size), and by at most 0.03."], "outcome": "The top is a saddle that was converged on DFT's forces, with a negative curvature along its mode. DFT relaxations from its two sides gave the structures before and after it. Those could stop at 0.05 eV/Å, so either may be a shelf and no true minimum.", "top_above_the_reactants_eV": {"rev-vdW-DF2": 0.87, "r²SCAN+rVV10": 1.11, "optB88-vdW": 0.98, "RPBE": 1.01, "range": "0.24 eV, 24% of their mean size (0.24 eV without RPBE)"}, "reaction_energy_eV": {"rev-vdW-DF2": -0.18, "r²SCAN+rVV10": -0.22, "optB88-vdW": -0.11, "RPBE": -0.17, "range": "0.11 eV, 65% of their mean size (0.11 eV without RPBE)", "signs": "agree"}, "rates": {"about": "By transition-state theory, at kT/h over the highest in free energy of the top and the two sides, with no tunnelling, diffusion or count of equivalent paths. Where two fragments meet, a constant is per site, and is to be multiplied by both coverages. The adsorbate's atoms vibrate harmonically on a rigid slab, with imaginary modes and those under 50 cm⁻¹ raised to that, which understates the entropy of what is loosely bound.", "°C": [200, 300, 400], "forward": {"rev-vdW-DF2_zero_point_change_to_the_top_eV": -0.04, "rev-vdW-DF2_prefactor_over_the_top_at_300_°C_per_s": "2.3e+12", "log10_rate_constant_per_s": {"rev-vdW-DF2": [3.5, 5.1, 6.2], "r²SCAN+rVV10": [1.0, 3.0, 4.4], "optB88-vdW": [2.4, 4.2, 5.4], "RPBE": [2.0, 3.9, 5.2], "range": [2.5, 2.1, 1.8], "range_without_RPBE": [2.5, 2.1, 1.8]}}, "backward": {"rev-vdW-DF2_zero_point_change_to_the_top_eV": -0.02, "rev-vdW-DF2_prefactor_over_the_top_at_300_°C_per_s": "4.8e+12", "log10_rate_constant_per_s": {"rev-vdW-DF2": [1.6, 3.6, 4.9], "r²SCAN+rVV10": [-1.3, 1.2, 2.9], "optB88-vdW": [1.3, 3.3, 4.7], "RPBE": [0.4, 2.5, 4.1], "range": [2.9, 2.4, 2.0], "range_without_RPBE": [2.9, 2.4, 2.0]}}}, "in_rev-vdW-DF2": {"apart": {"SiF2I*": "Si to 1 Si; I to 1 Zr", "F*": "F to 1 Si and 1 Zr", "SiFI*": "Si to 2 Si and 1 Zr"}, "along_the_path": {"before": {"eV_against_the_top_on_the_structures_mesh": -0.65, "parting_Si2–F3_Å": 1.62, "bonded": "Si to 1 Zr; I to 1 Si and 1 Zr"}, "top": {"eV_against_the_top_on_the_structures_mesh": 0.0, "parting_Si2–F3_Å": 2.04, "bonded": "Si to 2 Si and 1 Zr; F to 1 Si; I to 1 Zr"}, "after": {"eV_against_the_top_on_the_structures_mesh": -0.21, "parting_Si2–F3_Å": 2.85, "bonded": "Si to 2 Si and 1 Zr; F to 1 Si; I to 1 Zr"}}, "at_the_top": {"bonds_to_the_slab_Å": {"Si2–Si(s)": [2.5, 2.57], "Si2–Zr(s)": [2.71], "F3–Si(s)": [1.84], "I4–Zr(s)": [3.14]}, "own_bonds_Å": {"F1–Si2": 1.61, "Si2–F3": 2.04, "Si2–I4": 2.64}, "bader_charge_e": -0.87, "bader_charges_e": {"F1": -0.85, "Si2": 1.24, "F3": -0.88, "I4": -0.38}, "work_function_eV": {"clean": 4.95, "with_it": 5.17}, "d_band_centre_of_the_bonded_atoms_when_clean_eV": 1.29, "largest_move_of_a_slab_atom_Å": 0.2, "wavenumbers_cm-1": "157i 51 54 78 116 141 173 174 236 256 422 828", "structure_Å": "F1 0.00 0.00 2.60; Si2 0.75 0.34 1.22; F3 2.50 -0.44 1.92; I4 1.86 2.65 1.83; Zr(s) 0.49 -0.76 -1.24; Si(s) -0.34 1.84 -0.44; Si(s) 2.98 -0.36 0.14; Zr(s) 2.54 2.27 -1.21"}}, "run_times": ["a search for a fragment's poses with the learned potential PET-MAD (58 atoms): 470 s on 16 vCPUs (Intel Xeon).", "a search for a step's saddles with the learned potential PET-MAD (58 atoms): 237 s on 16 vCPUs (AMD EPYC).", "rev-vdW-DF2 search for a saddle and its ends in our DFT code, with the learned potential PET-MAD choosing the steps, 2 runs (58 atoms): 416 to 446 s each on 16 vCPUs (AMD EPYC, Intel Xeon).", "rev-vdW-DF2 relaxation of a slab in our DFT code (54 atoms): 18 s on 16 vCPUs (AMD EPYC).", "rev-vdW-DF2 single point on a slab in our DFT code, with a search for lower electronic states, 3 runs (54 to 58 atoms): 11 to 179 s each on 16 vCPUs (AMD EPYC).", "r²SCAN+rVV10 single point on a slab in our DFT code, with a search for lower electronic states, 2 runs (54 to 58 atoms): 48 to 105 s each on 16 vCPUs (AMD EPYC, Intel Xeon).", "optB88-vdW single point on a slab in our DFT code, with a search for lower electronic states, 2 runs (54 to 58 atoms): 25 to 50 s each on 16 vCPUs (AMD EPYC, Intel Xeon).", "RPBE single point on a slab in our DFT code, with a search for lower electronic states, 2 runs (54 to 58 atoms): 16 to 52 s each on 16 vCPUs (AMD EPYC, Intel Xeon).", "searches for saddles and their ends with a learned potential, and not DFT (58 atoms): 19 s on one shared H100.", "rev-vdW-DF2 force constants of an adsorbate by finite differences in our DFT code (58 atoms): 248 s on 16 vCPUs (Intel Xeon)."]}